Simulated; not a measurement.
{"formula": "Sn2PSe", "space_group": "R-3m", "property": "optical response and colour of a metal", "method": {"name": "r²SCAN", "program": "dft", "known_error": "In our tests on 21 metals, its reflectance near 633 nm missed the measured one by 4 percentage points in the median, but by 19 to 28 in copper, TiN and AuAl₂, and in an earlier test by 38 in VN."}, "notes": ["The spectrum is that of independent particles, without local fields or spin–orbit coupling. The free electrons' damping isn't calculated, but taken as 0.1 eV. The transitions between bands are smeared by 0.1 eV, and their lifetimes, which would smooth peaks and dips, are left out.", "A reflectance is a flat surface's at normal incidence, and the colour is that of its mirror reflection in daylight. They and ε are means over polarisations. The film is free-standing and has that mean ε, and the sunlight is AM1.5G. The sphere is far smaller than the wavelength, and a value for a range is a mean over photon energy. The dip is the lowest clear local minimum from 390 to 750 nm, and its place is only rough.", "The lowest plasmon is taken as the first energy at which ε₁ rises through zero with an ε₂ under 2, or under 5 if that zero is sharp. The strongest peak of energy loss can lie far higher."], "values": {"unscreened_plasma_energy_of_free_electrons_eV": 5.94, "least_unscreened_plasma_energy_over_polarisations_eV": 5.61, "polarisation_of_plasmon_and_onset": "none, as they are those of the mean ε", "lowest_plasmon_eV": 1.14, "interband_onset_eV": null, "width_of_clear_window_above_plasmon_eV": 0.08, "reflectance_percent": {"450 nm": 66, "550 nm": 69, "633 nm": 63, "650 nm": 63}, "permittivity_at_633_nm": {"ε1": 15, "ε2": 48}, "dip_in_reflectance": {"wavelength_nm": 410, "reflectance_percent": 64}, "interband_ε2": {"0.5 eV": 14, "0.75 eV": 3.1, "1 eV": 1.2, "1.25 eV": 1.2, "1.5 eV": 10, "2 eV": 47, "3 eV": 19, "5 eV": 4.3}, "colour_CIELAB": {"L*": 86, "a*": -5, "b*": 1, "C*": 5}, "sunlight_absorbed_by_an_opaque_piece_percent": 37, "daylight_through_a_10_nm_film_percent": 8, "width_of_hyperbolic_range_eV": 0.0, "absorption_of_a_small_sphere_in_water_um2_per_um3": {"400 to 700 nm": 8.3, "700 to 1350 nm": 5.5}, "mean_interband_ε2_from_800_to_2500_nm": 4.0}, "structure": {"cell": {"a": 4.049, "c": 20.236}, "sites": [["Sn", "6c", 0, 0, 0.2573], ["P", "3a", 0, 0, 0], ["Se", "3b", 0, 0, 0.5]], "relaxed_in": "r²SCAN", "starting_structure": "a calculated one from the Alexandria database"}, "ground_state": {"method": "r²SCAN", "program": "dft", "energy_above_hull_meV_per_atom": 87, "magnetic_order": "none"}, "notes_on_the_results": {"notes": ["The free electrons' plasma energy is 5.94 eV (6.1 across c and 5.6 along c). With the transitions between bands, the lowest plasmon lies at 1.14 eV, where the mean ε₁ rises through zero and ε₂, with the free electrons' part, is 3.2. With such a loss a zero counts only if its width is under a fifth of its energy, and this one's width is 0.08 eV, which depends on the assumed damping. By axis, the lowest plasmons are: 1.17 eV across c and 1.09 eV along c.", "Up to 8 eV, the mean ε₂ of the transitions between bands has local peaks of 50 at 2.1 eV and 4.8 at 7.3 eV. It is already over 1 at 0.3 eV, the lowest energy that is looked at, so no onset is given. It stays under 1 from the plasmon up to 1.22 eV, which is a clear window of 0.08 eV, less than the transitions are smeared by.", "Between 0.5 and 5 eV, a small sphere of it in water absorbs with its most prominent peak at 1.13 eV, where its cross-section for each volume is 27 μm² per μm³ and ε is −3.2 + 3.2i for the polarisation that absorbs most. By 5 eV that cross-section has risen further, to 109. The sphere's plasmon needs ε₁ near −3.5 and a small ε₂.", "From 1.10 eV to 1.16 eV, ε₁ is negative for one polarisation and positive for another. But to count as hyperbolic it has to be larger in size than ε₂ in both, and no such range is 0.05 eV wide. Within that stretch it comes nearest at 1.13 eV, where ε is −3.2 + 3.2i across c and 3.1 + 3.3i along c."]}, "run_times": {"this_property": ["r²SCAN single point with independent-particle optics (4 atoms, 784 k-points, 53 bands, k·p interpolation between the k-points): 39 s on 4 vCPUs (AMD EPYC)."]}}